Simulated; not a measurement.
{"formula": "Cr3Al", "space_group": "Immm", "property": "magnetic ground state among collinear orders", "method": {"name": "r²SCAN", "program": "dft", "known_error": "On insulators without a U in our tests, it told rightly whether a magnet has a net moment or is an antiferromagnet in 124 of 135, missed measured ordered moments by 0.4 μB on average, and gave an order to 9 of 22 that really have none. Its competing phases and elements may have used any of our builds. Put on one zero, their energies agreed within 0.13 meV per atom in nine of ten, but about one magnetic run in fifty ended in another state."}, "notes": ["The moments are spins alone, and a site's is that within a sphere whose radius is about 0.4 of its atom's shortest bond.", "A label such as Cr1 counts that element's sites, in the structure's order.", "In an intermetallic compound, boride, carbide or silicide of a transition metal, the gap in r²SCAN can be too wide as well as too narrow."], "caution": "Some of these results are doubtful; see the notes after them.", "values": {"magnetic_order": "antiferromagnetic", "kind_of_order_is_decided_in_this_method": true, "net_moment_μB_per_formula_unit": 0.0, "site_moments_μB": {"Cr1": [2.43, -2.43], "Cr2": [2.52, -2.52], "Al": [0.04, -0.04]}, "list_of_orders": [{"order": "the ground state's order (spins opposed in all of the Cr1–Cr2 pairs at 2.52 Å and all of the Cr2–Cr2 pairs at 2.59 Å)", "energy_meV_per_magnetic_atom": -429}, {"order": "spins opposed in half of the Cr1–Cr2 pairs at 2.52 Å and all of the Cr2–Cr2 pairs at 2.59 Å", "energy_meV_per_magnetic_atom": -98}, {"order": "spins opposed in all of the Cr1–Cr2 pairs at 2.52 Å and none of the Cr2–Cr2 pairs at 2.59 Å (0.8 to 2.0 μB on Cr)", "energy_meV_per_magnetic_atom": 0}]}, "structure": {"cell": {"a": 3.011, "b": 4.213, "c": 8.394}, "sites": [["Cr", "2a", 0, 0, 0], ["Cr", "4j", 0.5, 0, 0.2414], ["Al", "2c", 0.5, 0.5, 0]], "relaxed_in": "r²SCAN", "starting_structure": "a calculated one from the Alexandria database"}, "ground_state": {"method": "r²SCAN", "program": "dft", "energy_above_hull_meV_per_atom": 0}, "notes_on_the_results": {"notes": ["By their coarse meshes of k-points, the list's energies can be several meV off.", "Spins are opposed in all of the Cr1–Cr2 pairs at 2.52 Å and in all of the Cr2–Cr2 pairs at 2.59 Å. The spins form alternating (100) layers, 1.5 Å apart.", "This is the lowest state found from 26 collinear starts. The list's distances and energies, per Cr, are from rougher runs with fewer k-points, on one structure close to the final one. With the two compared states relaxed and with the full k-points, this state lies 352 meV per Cr below the state whose large Cr spins are parallel. The list leaves out further states, from +38 up. In the list, the states at −98 and 0 are metals.", "In the relaxed state with parallel spins, an ion's moment is under half of its size here, so that difference isn't a coupling of the spins."]}}